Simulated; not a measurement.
{"reaction": "[NbO(OH)₄(H₂O)]⁻ + C₃H₄O₄ ⇌ [NbO(C₃H₂O₄)(OH)₂(H₂O)]⁻ + 2 H₂O", "what": "Exchange of hydroxide, oxide or water for C₃H₄O₄, to give Nb(V) with 1 × malonate, at a net charge of −1", "ligand": {"name": "malonate", "as_a_neutral_molecule": "C₃H₄O₄", "SMILES_without_its_movable_protons,_and_with_its_donors_numbered": "[O-:1]C(=[O:2])CC([O-:3])=[O:4]"}, "about": "An equilibrium in water at 25 °C and infinite dilution, of the sort that decides what wet etches, cleans and polishes dissolve and keep in solution. A complex here has one central atom, and is given in its lowest form found, with whatever number of bound waters that has. Ions and ligands are crossed to fill series, so many of these species would really precipitate, polymerise or react further, or form too slowly to be seen, and none of that is considered.", "series": ["Exchange of hydroxide, oxide or water for C₃H₄O₄, to give M(V) with 1 × malonate, at a net charge of −1", "Exchange of hydroxide, oxide or water for L, with a charge of 0, to give Nb(V) with 1 × L, at a net charge of −1", "Exchange of hydroxide, oxide or water for C₃H₄O₄, to give Nb(V) with n × malonate, at a net charge of −1", "Exchange of hydroxide, oxide or water for C₃H₄O₄, to give Nb(V) with 1 × malonate, at a net charge of q"], "method": {"solvent": "There are two models of the water, both inside a continuum. The fuller one gives each solute 12 explicit outer waters, beyond any that are bound to its centre. The other has no outer waters. The continuum has no hydrogen bonds, and hydrates small or highly charged ions too weakly, so without outer waters a reaction that neutralises charge is often too favourable by many powers of ten.", "structures": "The learned potential OrbMol-v2, with a cheap continuum and corrections from DFT, searched the number of bound waters, the donors, the protons' places, the shape and the conformation. The lowest forms were then relaxed in B3LYP-D4 by PySCF, in C-PCM water with SMD's radii, with def2-SVP on H to F, def2-TZVP on heavier atoms (less the main groups' f functions), and diffuse functions on N, chalcogens and halogens. They were ranked by their free energy in ωB97M-V, the main method, less 8 kJ/mol for each bound water, which is our estimate of its gain from outer waters. The lowest was given outer waters, as were any close second and any likely form with one or two more bound waters, which may last only among outer ones. The lowest of those was then taken, by that method and the potential's vibrations, or by DFT's own where those were in doubt. It's used in every method. The model with no outer waters uses the form from which that cluster was begun, which needn't be its own lowest. Except under its clusters, a species is described below as it is with no outer waters.", "outer_waters": "The learned potential searched about 250 arrangements of the outer waters on that form, and B3LYP-D4 relaxed the whole of the likeliest cluster in which the solute keeps its protons and ligands. Its vibrations are from one-sided differences of DFT's forces, less the potential's estimate of their anharmonic error. A solute X has the chemical potential of X(H₂O)₁₂, less that of (H₂O)₁₂ at a twelfth of the liquid's concentration. One minimum so stands for the liquid's many arrangements. Bound waters may come off as it relaxes, which leaves more than 12 outer ones, and those further ones are subtracted at water's own chemical potential. The solute's conformation isn't searched again among the waters, so it may keep an inner hydrogen bond that they would really open. A free ligand, or an ion with only water's ligands, usually has the mean of two or three independent searches. Any CCSD(T) value with outer waters is ωB97M-V's, plus what CCSD(T) changes in the reaction without them, in which each proton is for this counted as H₃O⁺ less H₂O. There is none if a species has another form among the waters.", "free_energies": "All methods share the terms for nuclear motion: a rigid rotor with B3LYP-D4's unscaled harmonic vibrations, from differences of its forces, with Grimme's free-rotor entropy for modes under about 100 cm⁻¹. Small imaginary wavenumbers, which waters' nearly free turns often give, count as real. The terms include the spin's multiplicity and the symmetry number, which for a complex and its clusters is that of its donors on the nearest ideal polyhedron, halved if it's chiral and its ligand isn't. A linear complex has the whole molecule's, if that is larger. Other forms, conformers and orbital degeneracy aren't counted. Solutes are at 1 mol/L, and water is the pure liquid.", "stand_ins": "So it searched again, with a closed-shell element standing in for the centre, for the forms and outer waters of [NbO(OH)₄(H₂O)]⁻, and for the forms and outer waters of [NbO(C₃H₂O₄)(OH)₂(H₂O)]⁻. DFT relaxed both results with the real element, and the second was taken if it was clearly lower or a new form.", "open_forms": "Where one of the free ligand's lowest forms was closed by a hydrogen bond from an acidic OH, its open conformers were searched too, and the lowest was also given outer waters, unless it lay far higher.", "energies": "Final energies are single points by PySCF, in the def2-TZVPD basis with density fitting, in SMD's continuum of water at 25 °C, with SMD18's radii for Br and I and at least 2 Å for each metal. Elements past Kr have def2's scalar-relativistic core potentials, and there is no other relativity, no spin–orbit coupling and no counterpoise correction. The second continuum is C-PCM, with 1.2 times the van der Waals radii (1.32 Å for H, and at least 2.4 Å for metals) and no surface tensions. The values in a vacuum are on the same structures. There most ions with two or more negative charges don't bind their last electrons, which only the basis holds in. CCSD(T) is a composite estimate of its basis limit in a vacuum, with ωB97M-V's solvation energy added: Hartree–Fock in quadruple zeta, MP2's correlation extrapolated from triple and quadruple zeta (both by PySCF), and Psi4's DLPNO-CCSD(T) less its local MP2 in triple zeta, with its normal cut-offs, but for a tight one on pairs and looser ones on triples. The bases are jun-cc-pV(n+d)Z for H, B to F and Al to Cl, cc-pwCVnZ for the d block, and aug-cc-pwCVnZ less its highest diffuse shell for the heavier p block, with core potentials from Cu on. The d block's outer cores and the heavier p block's d shells are correlated, and other cores are frozen. On 14 small reactions of ours, the local approximation was 0.014 eV (0.6% of their mean size) from canonical CCSD(T) on average, and at most 0.04 eV (3%), and bound every complex a little too weakly. The local approximation can err more for a metal's oxo ions than for other species. On seven such reactions it was within 0.04 eV of canonical CCSD(T) for four, and off by 1.0, 2.2 and 2.3 powers of ten for the rest, the last being for HMnO₄'s pKa with no outer waters, which it puts at −2.0 against the canonical −4.3 (about 50% off).", "water": "With outer waters, a water molecule's chemical potential is the step from (H₂O)₁₂ to (H₂O)₁₃, by the means of about 16 searches of each. Without them, it's that of one molecule in the continuum, at 55.34 mol/L.", "properties": "Charges, spins and Wiberg's bond orders are of ωB97M-V's orbitals in SMD, in intrinsic atomic orbitals that are built on the free atoms' Hartree–Fock orbitals. The frontier levels are that calculation's too, where the lowest empty one is often a diffuse state, and the dipole is about the centre of mass.", "tests": "Of 464 species that were searched again with twice the starts, 13 came out over 14 kJ/mol lower with outer waters, which is 2.5 powers of ten in a constant, and 13 as much higher. The largest fall was 25 kJ/mol. Of 925 searches of outer waters on ions that had several, 1 ended over 25 kJ/mol above their middle one, or the lower of two. Such a stray is left out, but wouldn't be noticed in a complex with a ligand, which nearly always has only one. In 189 reactions with no outer waters, ωB97M-V/def2-QZVPPD was 2.9 kJ/mol from the main method on average (4.2% of their free energies' mean size). In 189 reactions with no outer waters, ωB97M-V by Psi4 was 0.9 kJ/mol from the main method on average (1.3% of their free energies' mean size).", "runs": "The runs below include those on rival forms, whose warnings needn't apply to the forms that are used."}, "results": [{"model": "with 12 outer waters", "equation": "[NbO(OH)₄(H₂O)]⁻ + C₃H₄O₄ ⇌ [NbO(C₃H₂O₄)(OH)₂(H₂O)]⁻ + 2 H₂O", "known_error": "We found too few measured constants of this sort to check it. As a rough guide, this is the check of our binding constants. Against 553 binding constants that were measured, or follow from measured constants, ωB97M-V's values with 12 outer waters were 2.5 powers of ten off on average (50% of their mean size), with a mean error of +1.8.", "scatter": "Independent searches of one solute's outer waters scatter by about 6 kJ/mol, which here is a standard deviation of about 1.4 in the value.", "log₁₀ K of exchange": {"ωB97M-V": 10.3, "PBE0-D3(BJ)": 10.2, "r²SCAN-D4": 8.9, "CCSD(T)": 11.0}, "agreement": "The 4 methods agree in sign, and span 2.1, or 20% of ωB97M-V's value. They share the structures and the model of the water, whose errors aren't in that spread."}, {"model": "with no outer waters", "equation": "[NbO(OH)₄(H₂O)]⁻ + C₃H₄O₄ ⇌ [NbO(C₃H₂O₄)(OH)₂(H₂O)]⁻ + 2 H₂O", "known_error": "We found too few measured constants of this sort to check it. As a rough guide, this is the check of our binding constants. Against 553 binding constants that were measured, or follow from measured constants, ωB97M-V's values with no outer waters were 9.3 powers of ten off on average (185% of their mean size), with a mean error of +9.3.", "log₁₀ K of exchange": {"ωB97M-V": 13.1, "PBE0-D3(BJ)": 13.7, "r²SCAN-D4": 12.9, "LC-ωPBE-D3(BJ)": 14.0, "CCSD(T)": 13.8}, "agreement": "The 5 methods agree in sign, and span 1.1, or 8% of ωB97M-V's value. They share the structures and the model of the water, whose errors aren't in that spread.", "in_another_continuum": {"ωB97M-V in C-PCM": 13.6}}], "free_energy's_parts_kJ_per_mol": {"ωB97M-V energy in a vacuum": -108.8, "ωB97M-V SMD solvation": 39.9, "B3LYP-D4 nuclear motion, with spin and symmetry": -5.6, "total with no outer waters": -74.6, "ωB97M-V change to the model with outer waters": 16.0, "total with 12 outer waters": -58.6}, "species": [{"species": "[NbO(OH)₄(H₂O)]⁻", "spin": "singlet", "coordination_number": 6, "shape": "distorted octahedral", "opposite_each_other": ["H₂O and O", "OH and OH", "OH and OH"], "bonds_to_the_centre": [{"donor": "O", "B3LYP-D4_lengths_Å": [1.757], "ωB97M-V_bond_orders": [1.69]}, {"donor": "OH", "B3LYP-D4_lengths_Å": [1.982, 1.998, 2.034, 2.035], "ωB97M-V_bond_orders": [0.77, 0.72, 0.63, 0.62]}, {"donor": "H₂O", "B3LYP-D4_lengths_Å": [2.583], "ωB97M-V_bond_orders": [0.13]}], "ωB97M-V_charges_e": {"Nb": 1.81, "OH, on average": -0.53, "O": -0.79, "H₂O": 0.08}, "most_positive_proton": {"on": "O", "ωB97M-V_charge_e": 0.42, "B3LYP-D4_bond_length_Å": 0.97}, "ωB97M-V_levels_eV": {"highest filled": -10.096, "lowest empty": 0.737}, "ωB97M-V_dipole_D": 12.19, "ωB97M-V_SMD_solvation_energy_kJ_per_mol": -361.4, "CCSD_T1_diagnostic": 0.0208, "B3LYP-D4_zero_point_energy_kJ_per_mol": 200.4, "symmetry_number": 4, "searched": {"relaxations by the learned potential": 528, "constitutions ranked by DFT": 22, "forms that DFT began to relax": 15}, "other_forms": [{"form": "[NbO(OH)₄]⁻", "spin": "singlet", "shape": "square pyramidal", "donors": {"OH": 4, "O": 1}, "free_energy_above_it_with_no_outer_waters_kJ_per_mol": {"ωB97M-V": -2.8, "PBE0-D3(BJ)": -9.1, "r²SCAN-D4": -3.4, "LC-ωPBE-D3(BJ)": -6.7}}, {"form": "[NbO₂(OH)₂]⁻", "spin": "singlet", "shape": "tetrahedral", "donors": {"OH": 2, "O": 2}, "free_energy_above_it_with_no_outer_waters_kJ_per_mol": {"ωB97M-V": 4.4, "PBE0-D3(BJ)": -7.9, "r²SCAN-D4": 5.9, "LC-ωPBE-D3(BJ)": -1.4}}], "forms_compared_with_outer_waters": {"about": "Each is from its own search, and as DFT left it. Their free energies are by ωB97M-V and the learned potential's vibrations, and are unsure by about 10 kJ/mol. ", "forms": [{"form": "[NbO(OH)₄(H₂O)]⁻", "spin": "singlet", "shape": "octahedral", "donors": {"OH": 4, "O": 1, "H₂O": 1}, "free_energy_kJ_per_mol": 0}, {"form": "[NbO(OH)₄]⁻", "spin": "singlet", "shape": "square pyramidal", "donors": {"OH": 4, "O": 1}, "free_energy_kJ_per_mol": 17}]}, "its_clusters_with_outer_waters": [{"hydrogen_bonds_given_to_the_outer_waters": 5, "hydrogen_bonds_taken_from_them": 8, "ωB97M-V_charge_on_them_e": -0.3, "B3LYP-D4_bonds_to_the_centre_Å": {"O": [1.755], "OH": [1.977, 2.021, 2.044, 2.047], "H₂O": [2.464]}, "ωB97M-V_chemical_potential_less_that_with_no_outer_waters_kJ_per_mol": -13.6}, {"hydrogen_bonds_given_to_the_outer_waters": 6, "hydrogen_bonds_taken_from_them": 8, "ωB97M-V_charge_on_them_e": -0.29, "B3LYP-D4_bonds_to_the_centre_Å": {"O": [1.791], "OH": [1.939, 2.004, 2.015, 2.067], "H₂O": [2.42]}, "ωB97M-V_chemical_potential_less_that_with_no_outer_waters_kJ_per_mol": -12.9}]}, {"species": "C₃H₄O₄", "spin": "singlet", "the_ligands'_movable_protons_are_on": {"carboxyl O": 2}, "most_positive_proton": {"on": "O", "ωB97M-V_charge_e": 0.434, "B3LYP-D4_bond_length_Å": 0.977}, "ωB97M-V_most_negative_donor's_charge_e": -0.59, "ωB97M-V_levels_eV": {"highest filled": -10.992, "lowest empty": 0.852}, "ωB97M-V_dipole_D": 4.01, "ωB97M-V_SMD_solvation_energy_kJ_per_mol": -56.5, "CCSD_T1_diagnostic": 0.0157, "B3LYP-D4_zero_point_energy_kJ_per_mol": 200.4, "symmetry_number": 1, "searched": {"relaxations by the learned potential": 352, "constitutions ranked by DFT": 2, "forms that DFT began to relax": 8}, "other_forms": [{"form": "C₃H₄O₄", "spin": "singlet", "the_ligands'_movable_protons_are_on": {"carboxyl O": 2}, "conformation": "closed by a hydrogen bond from an acidic OH to another of its oxygens", "free_energy_above_it_with_no_outer_waters_kJ_per_mol": {"ωB97M-V": -3.6, "PBE0-D3(BJ)": -7.9, "r²SCAN-D4": -8.0, "LC-ωPBE-D3(BJ)": -5.3}}], "forms_compared_with_outer_waters": {"about": "Each is from its own search, and as DFT left it. Their free energies are by ωB97M-V and the learned potential's vibrations, and are unsure by about 10 kJ/mol. ", "forms": [{"form": "C₃H₄O₄", "spin": "singlet", "the_ligands'_movable_protons_are_on": {"carboxyl O": 2}, "free_energy_kJ_per_mol": 0}, {"form": "C₃H₄O₄", "spin": "singlet", "the_ligands'_movable_protons_are_on": {"carboxyl O": 2}, "conformation": "closed by a hydrogen bond from an acidic OH to another of its oxygens", "free_energy_kJ_per_mol": 7}]}, "its_clusters_with_outer_waters": [{"hydrogen_bonds_given_to_the_outer_waters": 2, "hydrogen_bonds_taken_from_them": 4, "ωB97M-V_charge_on_them_e": 0.11, "ωB97M-V_chemical_potential_less_that_with_no_outer_waters_kJ_per_mol": 4.6}, {"hydrogen_bonds_given_to_the_outer_waters": 2, "hydrogen_bonds_taken_from_them": 5, "ωB97M-V_charge_on_them_e": 0.05, "ωB97M-V_chemical_potential_less_that_with_no_outer_waters_kJ_per_mol": -3.6}, {"hydrogen_bonds_given_to_the_outer_waters": 2, "hydrogen_bonds_taken_from_them": 3, "ωB97M-V_charge_on_them_e": 0.13, "ωB97M-V_chemical_potential_less_that_with_no_outer_waters_kJ_per_mol": 4.9}]}, {"species": "[NbO(C₃H₂O₄)(OH)₂(H₂O)]⁻", "spin": "singlet", "coordination_number": 6, "shape": "distorted octahedral", "opposite_each_other": ["H₂O and O", "OH and carboxyl O of C₃H₂O₄", "OH and carboxyl O of C₃H₂O₄"], "bonds_to_the_centre": [{"donor": "carboxyl O of C₃H₂O₄", "B3LYP-D4_lengths_Å": [2.106, 2.112], "ωB97M-V_bond_orders": [0.46, 0.45]}, {"donor": "O", "B3LYP-D4_lengths_Å": [1.733], "ωB97M-V_bond_orders": [1.84]}, {"donor": "OH", "B3LYP-D4_lengths_Å": [1.956, 1.956], "ωB97M-V_bond_orders": [0.82, 0.81]}, {"donor": "H₂O", "B3LYP-D4_lengths_Å": [2.457], "ωB97M-V_bond_orders": [0.16]}], "ωB97M-V_charges_e": {"Nb": 1.81, "C₃H₂O₄": -1.35, "H₂O": 0.11, "OH, on average": -0.44, "O": -0.69}, "most_positive_proton": {"on": "O", "ωB97M-V_charge_e": 0.43, "B3LYP-D4_bond_length_Å": 0.971}, "ωB97M-V_levels_eV": {"highest filled": -10.038, "lowest empty": 0.747}, "ωB97M-V_dipole_D": 8.66, "ωB97M-V_SMD_solvation_energy_kJ_per_mol": -316.5, "CCSD_T1_diagnostic": 0.0203, "B3LYP-D4_zero_point_energy_kJ_per_mol": 280.5, "symmetry_number": 1, "searched": {"relaxations by the learned potential": 440, "constitutions ranked by DFT": 54, "forms that DFT began to relax": 18}, "other_forms": [{"form": "[NbO(C₃H₂O₄)(OH)₂]⁻", "spin": "singlet", "shape": "square pyramidal", "donors": {"carboxyl O of C₃H₂O₄": 2, "OH": 2, "O": 1}, "free_energy_above_it_with_no_outer_waters_kJ_per_mol": {"ωB97M-V": 7.1, "PBE0-D3(BJ)": 0.5, "r²SCAN-D4": 6.9, "LC-ωPBE-D3(BJ)": 2.8}}], "B3LYP-D4_harmonic_wavenumbers_cm⁻¹": "42 53 85 103 121 134 143 163 191 200 214 234 244 249 267 292 326 335 357 401 452 504 540 557 578 617 647 653 715 805 923 967 971 982 1165 1293 1316 1388 1400 1573 1633 1660 3043 3164 3760 3794 3800 3836", "B3LYP-D4_atoms_Å": "Nb 0.000 0.000 0.000; O 1.608 -0.613 -1.214; C 1.929 -0.500 -2.464; O 2.965 -0.985 -2.928; C 0.991 0.299 -3.355; C -0.492 0.045 -3.133; O -0.907 -0.003 -1.907; O -1.255 -0.073 -4.096; H 1.164 1.363 -3.110; H 1.249 0.145 -4.408; O -0.563 -2.368 -0.328; O -1.811 0.086 0.733; O 0.441 1.668 0.160; O 0.927 -0.853 1.497; H -0.765 -2.874 0.475; H -2.393 -0.688 0.667; H 1.537 -0.329 2.038; H -1.305 -2.538 -0.931", "its_clusters_with_outer_waters": [{"hydrogen_bonds_given_to_the_outer_waters": 4, "hydrogen_bonds_taken_from_them": 9, "ωB97M-V_charge_on_them_e": -0.23, "B3LYP-D4_bonds_to_the_centre_Å": {"carboxyl O of C₃H₂O₄": [2.087, 2.136], "O": [1.739], "OH": [1.944, 1.965], "H₂O": [2.425]}, "ωB97M-V_chemical_potential_less_that_with_no_outer_waters_kJ_per_mol": -13.4}], "the_first_cluster's_B3LYP-D4_atoms_Å": "Nb 0.000 0.000 0.000; O 1.823 -0.415 -1.032; C 2.190 -0.564 -2.255; O 3.309 -1.022 -2.544; C 1.253 -0.117 -3.360; C -0.235 -0.331 -3.146; O -0.706 -0.219 -1.951; O -0.971 -0.557 -4.116; H 1.388 0.978 -3.445; H 1.559 -0.558 -4.314; O -0.137 -2.405 -0.277; O -1.812 -0.120 0.694; O 0.215 1.725 0.029; O 0.941 -0.566 1.629; H 0.545 -2.833 0.289; H -2.186 -1.013 0.894; H 1.452 0.106 2.152; H 0.069 -2.744 -1.188; O -2.389 -2.750 1.363; H -1.708 -2.898 0.674; H -1.848 -2.601 2.173; O 0.166 3.010 2.519; H -0.604 2.475 2.829; H 0.213 2.770 1.570; O 2.063 -3.009 1.301; H 2.055 -3.541 2.110; H 1.810 -2.091 1.569; O 3.295 -3.520 -1.166; H 3.495 -2.638 -1.537; H 2.945 -3.338 -0.267; O 0.799 -3.632 -2.481; H 1.702 -3.670 -2.090; H 0.942 -3.495 -3.449; O 3.852 -2.183 -4.959; H 4.587 -2.790 -4.784; H 3.690 -1.722 -4.100; O 1.380 -3.431 -5.174; H 2.282 -3.036 -5.139; H 0.850 -2.781 -5.690; O 2.302 1.383 2.928; H 2.525 1.244 3.861; H 1.567 2.052 2.911; O -0.132 -1.508 -6.516; H 0.455 -0.876 -6.956; H -0.408 -1.062 -5.677; O -0.595 -2.074 3.398; H -0.054 -1.492 2.813; H -0.988 -1.477 4.052; O -2.005 1.347 3.055; H -1.966 0.805 2.231; H -1.827 0.720 3.771; O 3.901 0.707 0.644; H 3.412 0.988 1.442; H 3.226 0.267 0.093"}], "run_times": ["a search by a learned potential (OrbMol-v2, with a cheap continuum), with single points by B3LYP-D4 in C-PCM water in PySCF, 3 runs (3 to 13 atoms): 18 to 197 s each on 8 vCPUs (AMD EPYC).", "relaxation of the likeliest forms by B3LYP-D4 in C-PCM water, in PySCF, 4 runs (13 to 21 atoms): 279 to 895 s each on 8 vCPUs (AMD EPYC, Intel Xeon).", "a search by a learned potential (OrbMol-v2, with a cheap continuum), with single points and forces by B3LYP-D4 in C-PCM water in PySCF, 2 runs (11 to 16 atoms): 156 to 188 s each on 8 vCPUs (AMD EPYC, Intel Xeon).", "a search by a learned potential (OrbMol-v2, with a cheap continuum and a closed-shell stand-in for the centre), with single points by B3LYP-D4 in C-PCM water in PySCF (13 atoms): 72 s on 8 vCPUs (Intel Xeon).", "a search by a learned potential (OrbMol-v2, with a cheap continuum and a closed-shell stand-in for the centre), with single points and forces by B3LYP-D4 in C-PCM water in PySCF (16 atoms): 119 s on 8 vCPUs (Intel Xeon).", "relaxation of the likeliest forms by B3LYP-D4 in C-PCM water, in PySCF, 4 runs (3 to 11 atoms): 17 to 144 s each on 4 vCPUs (AMD EPYC).", "vibrations by B3LYP-D4 in C-PCM water, in PySCF, 5 runs (3 to 11 atoms): 5 to 218 s each on 4 vCPUs (AMD EPYC).", "def2-TZVPD single points in PySCF, in four functionals in SMD water, and in ωB97M-V also in C-PCM and a vacuum, 17 runs (3 to 18 atoms): 11 to 893 s each on 4 vCPUs (AMD EPYC, Intel Xeon).", "vibrations by B3LYP-D4 in C-PCM water, in PySCF, 3 runs (13 to 18 atoms): 191 to 414 s each on 16 vCPUs (AMD EPYC).", "a search for forms with more bound waters by a learned potential (OrbMol-v2, with a cheap continuum), with single points by B3LYP-D4 in C-PCM water in PySCF, 2 runs (16 to 21 atoms): 51 to 55 s each on 8 vCPUs (AMD EPYC, Intel Xeon).", "a search of outer waters by a learned potential (OrbMol-v2, with a cheap continuum), 11 runs (46 to 54 atoms): 449 to 1,184 s each on 32 vCPUs (AMD EPYC, Intel Xeon).", "relaxation with outer waters by B3LYP-D4 in C-PCM water, in PySCF, 16 runs (46 to 54 atoms): 398 to 1,126 s each on 16 vCPUs (AMD EPYC, Intel Xeon).", "a search of outer waters by a learned potential (OrbMol-v2, with a cheap continuum), with a closed-shell stand-in for the centre, 5 runs (46 to 54 atoms): 646 to 1,475 s each on 32 vCPUs (AMD EPYC, Intel Xeon).", "def2-TZVPD single points in PySCF, in three functionals in SMD water, 10 runs (46 to 49 atoms): 655 to 1,094 s each on 16 vCPUs (AMD EPYC, Intel Xeon).", "vibrations with outer waters by B3LYP-D4 in C-PCM water, in PySCF, 10 runs (47 to 54 atoms): 1,540 to 2,514 s each on 32 vCPUs (AMD EPYC, Intel Xeon).", "a search by a learned potential (OrbMol-v2, with a cheap continuum), with single points and forces by B3LYP-D4 in C-PCM water in PySCF (24 atoms): 493 s on 16 vCPUs (AMD EPYC).", "a search by a learned potential (OrbMol-v2, with a cheap continuum and a closed-shell stand-in for the centre), with single points and forces by B3LYP-D4 in C-PCM water in PySCF (24 atoms): 403 s on 16 vCPUs (AMD EPYC).", "def2-TZVPD single points in PySCF, in three functionals in SMD water (54 atoms): 991 s on 32 vCPUs (AMD EPYC)."]}